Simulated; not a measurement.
{"formula": "YAg2F6", "space_group": "C2/m", "property": "orbital make-up of the electronic states", "method": {"name": "r²SCAN, with Löwdin's projections of the states", "program": "our DFT code", "known_error": "In our tests on 61 crystals, our DFT code and VASP agreed within 0.05 eV on a centre and 1 point on a share nine times in ten, but another choice of orbitals often changes a share by 10 to 60% of itself, and typically moves a centre by 0.1 eV, or by 0.3 for an early metal's d and 0.7 for a metal's p."}, "notes": ["Our DFT code projects the states on free atoms' orbitals, made orthogonal by Löwdin's method, and our own script averages over energy, so counts and shares are approximate.", "A shell's centre is the mean energy of the middle 80% of its filled states, over all its element's atoms, and its marks are the means around their 10% and 90% points. Its count includes its share of the bonds, so a formally empty shell has one too.", "What a shell has below the lowest energy that is counted, as in the 2s bands of N, O and F, is left out, so its count can be short.", "Energies are from the valence-band top, and states are counted down to −12 eV. A shell may have gaps between its marks, so its centre is a mean and needn't be a level. Weight in a distant band can pull a mark far out, and the centre too.", "The shares of the highest filled and the lowest empty state are means over any states that are degenerate with them. Those within 0.3 eV can differ, since a flatter band nearby can outweigh that state.", "The rest of the states lies in shells that aren't named, such as most elements' outer s, or in no orbital, as between the atoms. Most metals' empty p shells aren't projected on, so their neighbours' counts and shares take in part of that weight.", "The d shell of Y is wide enough to take in part of the neighbours' states, so its weight in the filled states can be too high.", "The remaining notes are on the crystal's structure and ground state.", "r²SCAN can choose the wrong magnetic order, or give one to a crystal that really has none."], "caution": "The crystal's structure or ground state is in some doubt; see the notes after the results.", "values": {"filled_shells": {"Ag 4d": {"electrons_per_atom": 9.6, "centre_eV": -1.55, "lower_mark_eV": -4.2, "upper_mark_eV": -0.5}, "Y 4d": {"electrons_per_atom": 0.9, "centre_eV": -4.26, "lower_mark_eV": -5.1, "upper_mark_eV": -2.0}, "F 2p": {"electrons_per_atom": 5.6, "centre_eV": -3.56, "lower_mark_eV": -4.9, "upper_mark_eV": -1.6}}, "shares_within_0.3_eV_of_the_valence_band_top_percent": {"Ag 4d": 73, "F 2p": 24, "Y 4d": 1, "the rest": 2}, "shares_within_0.3_eV_of_the_conduction_band_bottom_percent": {"Ag 4d": 66, "F 2p": 33, "Y 4d": 1, "the rest": 1}, "shares_of_the_highest_filled_state_percent": {"Ag 4d": 70, "F 2p": 28, "the rest": 2}, "shares_of_the_lowest_empty_state_percent": {"Ag 4d": 66, "F 2p": 32, "the rest": 1}, "other_spins_edge_below_the_valence_band_top_eV": 0.33, "other_spins_edge_above_the_conduction_band_bottom_eV": 3.0, "top_and_bottom_have_opposite_spins": false}, "structure": {"cell": {"a": 12.171, "b": 3.944, "c": 7.149, "beta": 124.89}, "sites": [["Ag", "4i", 0.1753, 0, 0.6305], ["Y", "2a", 0, 0, 0], ["F", "4i", 0.0237, 0, 0.7069], ["F", "4i", 0.2035, 0, 0.3305], ["F", "4i", 0.3864, 0, 0.9633]], "relaxed_in": "r²SCAN", "starting_structure": "a calculated one from the Alexandria database"}, "ground_state": {"method": "r²SCAN", "program": "our DFT code", "energy_above_hull_meV_per_atom": 95, "magnetic_order": "ferromagnetic", "kind_of_order_is_decided_in_this_method": false}, "notes_on_the_results": {"notes": ["The remaining notes are on the crystal's structure and ground state.", "The magnetic order is undecided, since the lowest states are too close to rank with confidence.", "The gap depends on the order: in r²SCAN and on the same k-points, another state, with opposed spins and no net moment, has a gap that is 0.09 eV wider.", "Without a U, the gap in r²SCAN of a compound with moments on an open d shell can be several times too narrow."]}, "run_times": {"this_property": ["Our DFT code, r²SCAN single point with density of states (9 atoms, 9×9×9 k-mesh, 16×16×16 k-mesh for the density of states, spin-polarised): 88 s on 16 vCPUs (AMD EPYC)."]}}